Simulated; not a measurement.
{"formula": "ZnTa2O6", "space_group": "P4_2/mnm", "property": "surface energy and band edges", "of": {"face": "(1 1 0)", "termination": "2 O, with O at 0.10 Å beneath it as cut"}, "method": {"name": "r²SCAN on a slab, with HSE06 for the band edges that are marked so", "program": "dft", "known_error": "In our tests on ten faces, ionisation energies were on average 0.4 eV off in HSE06 and 0.8 in r²SCAN, and up to 1.1 and 1.7 too low (MgO), and seven faces' affinities 0.3 and 0.4 eV off on average, and up to 0.9 and 1.2; the surface energy is untested."}, "notes": ["The band edges are the crystal's own, and leave out the face's states in the gap.", "The cut breaks 6.5 Ta–O (1.98 Å) and 3.2 Zn–O (2.08 Å) bonds per nm², for the two new faces together.", "The slab is bare and stoichiometric. A learned potential (PET-OMat) chose its cut and starting positions, from which r²SCAN relaxed it, with its middle held. A reconstruction may have been missed.", "The values leave out spin–orbit coupling.", "The remaining notes are on the crystal's structure and ground state.", "In a wide-gap oxide of Ti, V, Nb, Ta, Mo or W, the gap in r²SCAN is typically 0 to 15% below the measured edge of absorption, by our tests."], "caution": "Some of these results are doubtful; see the notes after them.", "structure": {"cell": {"a": 4.739, "c": 9.189}, "sites": [["Zn", "2a", 0, 0, 0], ["Ta", "4e", 0, 0, 0.332], ["O", "4f", 0.3109, 0.3109, 0], ["O", "8j", 0.2957, 0.2957, 0.323]], "relaxed_in": "r²SCAN", "starting_structure": "a calculated one from the Materials Cloud three-dimensional crystals database, as copied in the data set Massive Atomic Diversity", "slab": {"atoms": 108, "thickness_A": 20.1, "surface_cell": {"a": 6.7, "b": 9.19, "gamma": 90.0}}}, "values": {"surface_energy_J_per_m2": 1.05, "ionisation_energy_eV": 7.64, "electron_affinity_eV": 4.19, "ionisation_energy_hse06_eV": 8.42, "electron_affinity_hse06_eV": 3.91, "gap_at_face_eV": 3.19, "empty_surface_states_below_conduction_bottom_eV": 0.26, "tensile_surface_stress_averaged_over_directions_N_per_m": 0.5, "outer_atoms_move_out_from_slab_middle_A": {"O": 0.1}}, "ground_state": {"method": "r²SCAN", "program": "dft", "energy_above_hull_meV_per_atom": 7, "magnetic_order": "none"}, "notes_on_the_results": {"notes": ["The surface energy isn't converged with thickness: a thinner slab gives 0.94 J/m².", "The surface stress isn't converged with thickness: a thinner slab gives 1.8 N/m.", "The remaining notes are on the crystal's structure and ground state.", "The crystal lies 7 meV per atom above another structure of this formula, a measured one (COD 2002311) in space group Pbcn."]}, "run_times": {"this_property": ["The learned potential PET-OMat, first guess at the structure, which DFT may not use (18 atoms): 11 s on 4 vCPUs (Intel Xeon).", "The learned potential PET-OMat, screening and relaxations of candidate slabs, 3 runs (at most 128 atoms): from 2.0 min (1 face) to 13 min (13 faces) on 16 vCPUs (AMD EPYC), summing to 17 min.", "r²SCAN relaxation in a fixed cell, 6 runs (cell with vacuum): from 1.9 min (54 atoms, 8 k-points, 6 steps) to 9.7 min (108 atoms, 6 k-points, 11 steps) on 16 vCPUs (AMD EPYC), summing to 30 min.", "r²SCAN single point, 7 runs (cell with vacuum): from 24 s (72 atoms, 9 k-points) to 1.9 min (108 atoms, 15 k-points) on 16 vCPUs (AMD EPYC), summing to 7.2 min.", "r²SCAN single point, 5 runs: from 10 s (18 atoms, 90 k-points) to 99 s (72 atoms, 4 k-points, cell with vacuum) on 4 vCPUs (AMD EPYC), summing to 3.6 min.", "r²SCAN single point with band energies, 3 runs (cell with vacuum): from 3.3 min (108 atoms, 9 k-points, bands at 14 k-points) to 5.9 min (108 atoms, 15 k-points, bands at 22 k-points) on 16 vCPUs (AMD EPYC), summing to 14 min.", "r²SCAN single point with band energies, 2 runs (18 atoms, bands at 1 k-point): 7 s (32 k-points) and 7 s (75 k-points) on 4 vCPUs (AMD EPYC).", "HSE06 single point with band energies (18 atoms, 32 k-points, bands at 1 k-point): 26 s on 16 vCPUs (AMD EPYC).", "HSE06 single point, 3 runs (cell with vacuum): from 7.8 min (54 atoms, 6 k-points) to 17 min (72 atoms, 6 k-points) on 16 vCPUs (AMD EPYC), summing to 41 min.", "Together these used 29 vCPU-hours.", "These runs were for 3 cuts of its faces together."]}}